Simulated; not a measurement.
{"formula": "Tl2GeI2Cl2", "space_group": "I4/mmm", "property": "Bader charges", "method": {"name": "r²SCAN+rVV10, with Bader's analysis of the density", "program": "our DFT code", "known_error": "In our tests on over 100 crystals, our DFT code's and VASP's mean charges of an element differed by 0.01 e in the median, and by about 0.3 e at most, in perchlorates, where our DFT code's match a calculation with all the electrons."}, "notes": ["A Bader charge is not an oxidation state: in a salt it's usually smaller, and in an alloy it also counts how the atoms share the space.", "Our own script averages the atoms' charges, and gives any maximum of the density on a bond between two like atoms of a non-metal or metalloid to those atoms.", "The values leave out spin–orbit coupling.", "The remaining notes are on the crystal's structure and ground state.", "Without spin–orbit coupling, the gap in r²SCAN+rVV10 of a halide of Tl or Pb is typically about 10% too narrow."], "structure": {"cell": {"a": 5.139, "c": 17.47}, "sites": [["Tl", "4e", 0, 0, 0.3678], ["Ge", "2a", 0, 0, 0], ["I", "4e", 0, 0, 0.1713], ["Cl", "4c", 0, 0.5, 0]], "relaxed_in": "r²SCAN+rVV10", "starting_structure": "a calculated one from the Open Quantum Materials Database"}, "values": {"mean_charges_e": {"Tl": 0.69, "Ge": 1.04, "I": -0.54, "Cl": -0.67}, "mean_basin_volumes_Å3": {"Tl": 32.0, "Ge": 16.0, "I": 48.5, "Cl": 26.9}}, "ground_state": {"method": "r²SCAN+rVV10", "program": "our DFT code", "energy_above_hull_meV_per_atom": 17, "magnetic_order": "none"}, "run_times": {"this_property": ["Our DFT code, r²SCAN+rVV10 single point with Bader charges (7 atoms, 200 k-points): 15 s on 4 vCPUs (AMD EPYC)."]}}